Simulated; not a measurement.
{"material": "amorphous SiO₂/largely crystalline HfO₂ with an oxide layer of 75% W and 25% Rb", "family": "dipole layers between amorphous silica and largely crystalline hafnia", "design": {"dopant": "W", "codopant": "Rb", "share": 25}, "added_cations_1e14_per_cm2": {"Rb": 1.81, "W": 5.44}, "method": "Learned potentials made this structure. NEP89 quenched the two films, and PET-MAD relaxed them, and then, with every mass set to 25 u, melted the middle of the stack at 5000 K, held it at 3200 K for 4.5 ps, cooled it to 1400 K in 9 ps and then to 100 K, and relaxed it. r²SCAN at 500 eV (PAW, Γ point, dipole correction) then relaxed it for up to 12 steps, towards 0.12 eV/Å. Atoms tagged 0 stayed where the potentials put them, and those tagged 2 moved as one body. The undoped stacks' and crystalline oxides' values were calculated beforehand in the DFT code, with the same PAW files. A threshold shift is the vacuum step of a blank, which is the same stack with a layer of HfO₂, less this stack's.", "check_against_measurements": "This method missed its check: for six elements, differences between mean shifts were 0.32 V off, where 0.25 was allowed and predicting no change gives 0.44. That supports a large change's direction, and not its size. The other quantities are unchecked. No measured shift was compared for Rb. No measured shift was compared for W.", "limits": "There is no silicon channel, gate metal or fixed charge, and the layer was put at the interface by hand. The potentials have no explicit long-range electrostatics. PET-MAD's energies favour large dipoles more than r²SCAN's do, so it probably exaggerates differences between layers. The slab's free faces can set its gap. The melt's height is fixed by an assumed volume for each oxide, which the added thickness mostly repeats.", "note": "This is one small glass. Its step scatters from glass to glass by 0.6 to 1.2 V, depending on the layer, so only the mean of many is a prediction. A state's shares are as the DFT code divides it among the atoms, and another division would give other shares.", "zero_of_the_shifts": "The blank only adds HfO₂ to HfO₂, which should shift nothing, yet its vacuum step lies 0.26 ± 0.05 V from that of the stack with no layer, for an unknown cause. So the zero of these shifts is unsure by about that much, and those from the blank were mostly more negative than the measured ones.", "threshold_shift_of_all_cells_V": {"mean": -0.943, "standard_error": 0.091, "cells": 125, "mean_from_the_stack_with_no_layer": -0.665}, "r2SCAN": {"vacuum_step_hafnia_less_silica_eV": -2.209, "slab_gap_eV": 2.092, "highest_filled_state_shares": {"Si": 0.07, "O": 0.93, "Hf": 0.0, "Rb": 0.0, "W": 0.0}, "lowest_empty_state_shares": {"Si": 0.0, "O": 0.36, "Hf": 0.06, "Rb": 0.0, "W": 0.58}, "threshold_shift_V": 0.277, "largest_force_left_eV_per_angstrom": 0.097, "dopants": {"Rb": {"effective_coordination_number": 5.85, "oxygen_bond_angstrom": 2.965, "share_of_its_oxygens_on_Si": 0.43, "share_of_its_oxygens_on_Hf": 0.21}, "W": {"effective_coordination_number": 4.31, "oxygen_bond_angstrom": 1.83, "share_of_its_oxygens_on_Si": 0.17, "share_of_its_oxygens_on_Hf": 0.55}}, "Si_O_Si_bridges": 44, "oxygens_on_one_Si": 7, "O_O_bonds": 0}, "structure_from_the_learned_potentials": {"cell_angstrom": [10.5, 10.5, 30.0], "elements": "Si O O O O Si Si O O O Si O Si O O Si Si O Si Si O O O O O O O Si O O Si O O O O O O O Si O Si Si O O Si O Si O O O O Si O O O O Si O O O Si O O Si O O Si O O Si Si Si O Hf Hf O O O O O O O O Hf O Hf O O O O O Hf O Hf O Hf O O O O O Hf Hf O O Hf Hf O O O O O Hf Hf O O O O Hf Hf O O O O Hf Hf O O O O Hf Hf O O Hf Hf O Hf Hf O O O Hf O O O O Rb O W O O O W O W O W O W O O Rb O O O O O O O W", "tags": "000001011011011100101010101100101100001101100101011011011110000110100100221222121111112221212121122121112212111222111122122112111222222112212211111111111111111111111111111", "positions_angstrom": [[2.89, 8.423, 5.603], [7.888, 6.806, 5.951], [8.286, 2.009, 6.929], [9.665, 8.575, 5.455], [4.387, 8.602, 5.027], [0.393, 2.314, 13.449], [6.776, 9.222, 8.484], [4.329, 3.831, 9.332], [0.168, 3.682, 12.616], [8.072, 8.752, 7.62], [0.471, 10.392, 11.68], [9.688, 4.823, 10.535], [1.938, 3.24, 6.67], [7.628, 0.109, 9.062], [7.304, 6.205, 15.226], [9.005, 5.996, 9.669], [1.843, 8.073, 8.144], [3.144, 2.26, 6.19], [0.659, 7.591, 10.896], [1.388, 6.0, 6.144], [5.98, 2.143, 10.38], [4.971, 0.527, 5.438], [6.729, 6.963, 12.286], [1.742, 9.541, 5.245], [7.446, 6.137, 9.946], [8.966, 5.626, 8.139], [9.811, 7.372, 10.019], [2.785, 1.698, 12.056], [0.643, 9.047, 7.603], [0.4, 2.81, 6.366], [9.045, 0.831, 9.525], [2.182, 4.626, 5.907], [4.494, 6.196, 7.871], [10.165, 2.425, 14.874], [7.006, 9.18, 5.192], [5.868, 2.868, 5.882], [1.496, 6.551, 7.676], [10.315, 5.756, 5.847], [4.18, 5.737, 9.287], [6.316, 8.456, 9.841], [8.16, 8.385, 6.026], [7.244, 2.49, 11.356], [4.325, 1.414, 12.344], [10.125, 0.452, 5.975], [8.85, 5.644, 6.516], [8.562, 2.097, 10.46], [0.329, 9.528, 6.065], [1.839, 8.046, 9.79], [4.987, 1.571, 7.941], [10.345, 0.924, 12.768], [2.682, 5.379, 9.933], [9.874, 1.693, 6.947], [0.855, 6.263, 11.839], [4.928, 6.361, 10.576], [2.157, 7.042, 5.167], [7.046, 1.529, 12.651], [6.401, 7.046, 10.715], [2.478, 2.811, 10.882], [2.021, 0.374, 11.468], [5.635, 9.435, 7.357], [4.702, 1.822, 6.349], [6.578, 3.609, 8.243], [3.113, 8.473, 7.22], [10.162, 5.118, 12.077], [9.947, 10.356, 10.441], [1.97, 3.516, 8.255], [2.67, 3.795, 9.657], [10.328, 1.296, 8.432], [8.047, 4.34, 6.052], [5.498, 2.707, 8.989], [7.188, 3.207, 6.774], [5.518, 9.542, 5.744], [3.517, 2.088, 23.145], [0.016, 0.618, 24.538], [1.764, 7.724, 19.338], [7.012, 2.087, 23.15], [5.262, 4.575, 24.915], [5.267, 7.016, 24.966], [8.743, 8.768, 21.285], [5.268, 9.824, 24.911], [3.606, 8.898, 19.26], [7.004, 0.974, 15.345], [4.542, 6.823, 17.507], [3.555, 10.133, 20.83], [0.015, 8.893, 18.945], [10.39, 4.787, 20.854], [0.013, 4.616, 22.958], [0.011, 7.339, 23.153], [0.022, 9.867, 22.954], [1.667, 2.196, 17.902], [1.769, 9.822, 24.909], [5.234, 7.478, 19.455], [3.514, 4.616, 22.959], [3.715, 4.832, 20.88], [0.014, 2.09, 23.152], [8.747, 2.131, 19.644], [10.18, 0.713, 19.142], [3.515, 7.337, 23.155], [8.762, 4.575, 24.913], [8.742, 3.388, 21.352], [7.019, 7.335, 23.146], [6.515, 0.1, 17.318], [7.159, 4.788, 20.852], [1.894, 3.716, 21.244], [1.769, 1.763, 24.961], [3.517, 0.617, 24.536], [5.381, 2.136, 19.551], [8.761, 7.02, 24.973], [3.544, 7.511, 15.01], [8.72, 1.353, 17.371], [0.084, 3.203, 19.588], [3.521, 9.862, 22.954], [7.015, 5.869, 24.542], [8.763, 3.205, 23.44], [3.514, 1.181, 19.505], [8.74, 5.865, 20.673], [1.692, 8.777, 21.176], [9.435, 6.668, 17.109], [7.014, 0.62, 24.54], [8.764, 8.455, 23.438], [6.874, 6.304, 18.343], [1.762, 4.572, 24.914], [8.769, 9.828, 24.906], [5.546, 5.963, 20.782], [8.373, 2.487, 15.66], [1.764, 8.453, 23.437], [8.73, 0.778, 21.143], [1.574, 0.915, 20.809], [7.074, 3.412, 19.386], [5.262, 1.768, 24.968], [5.264, 3.207, 23.44], [5.268, 8.453, 23.439], [1.758, 7.014, 24.967], [7.015, 9.865, 22.957], [0.01, 5.868, 24.543], [7.018, 9.929, 20.808], [3.512, 3.585, 19.291], [1.765, 3.205, 23.438], [3.512, 5.867, 24.545], [5.329, 5.163, 13.632], [8.763, 1.768, 24.967], [7.016, 4.613, 22.958], [10.345, 9.993, 20.833], [0.393, 10.184, 16.334], [5.242, 3.463, 21.298], [7.143, 4.041, 11.856], [0.834, 6.097, 19.809], [3.686, 8.142, 12.437], [8.28, 4.112, 16.93], [7.033, 5.248, 13.385], [3.343, 6.501, 19.887], [5.166, 9.912, 13.965], [8.987, 5.68, 12.996], [3.714, 8.112, 16.607], [7.492, 3.744, 14.394], [1.976, 2.369, 19.573], [5.257, 8.642, 21.298], [9.779, 10.114, 17.605], [4.613, 2.045, 14.885], [7.925, 5.898, 16.916], [0.626, 8.8, 11.995], [4.864, 9.531, 16.69], [3.425, 4.013, 16.146], [5.45, 1.722, 17.62], [7.112, 0.849, 19.266], [8.266, 9.343, 17.037], [2.024, 2.164, 13.426], [2.042, 8.022, 17.305], [6.436, 9.04, 19.011], [5.34, 0.681, 21.04], [5.584, 1.074, 13.842]]}, "structure_after_r2SCAN": {"cell_angstrom": [10.5, 10.5, 30.0], "elements": "Si O O O O Si Si O O O Si O Si O O Si Si O Si Si O O O O O O O Si O O Si O O O O O O O Si O Si Si O O Si O Si O O O O Si O O O O Si O O O Si O O Si O O Si O O Si Si Si O Hf Hf O O O O O O O O Hf O Hf O O O O O Hf O Hf O Hf O O O O O Hf Hf O O Hf Hf O O O O O Hf Hf O O O O Hf Hf O O O O Hf Hf O O O O Hf Hf O O Hf Hf O Hf Hf O O O Hf O O O O Rb O W O O O W O W O W O W O O Rb O O O O O O O W", "tags": "000001011011011100101010101100101100001101100101011011011110000110100100221222121111112221212121122121112212111222111122122112111222222112212211111111111111111111111111111", "positions_angstrom": [[2.89, 8.423, 5.603], [7.888, 6.806, 5.951], [8.286, 2.009, 6.929], [9.665, 8.575, 5.455], [4.387, 8.602, 5.027], [0.491, 2.323, 13.352], [6.776, 9.222, 8.484], [4.342, 3.865, 9.295], [0.298, 3.682, 12.505], [8.072, 8.752, 7.62], [0.451, 10.377, 11.635], [9.622, 4.835, 10.549], [1.938, 3.24, 6.67], [7.611, 0.119, 9.054], [7.3, 6.159, 15.245], [8.956, 6.0, 9.662], [1.843, 8.073, 8.144], [3.144, 2.26, 6.19], [0.613, 7.591, 10.884], [1.388, 6.0, 6.144], [5.968, 2.172, 10.368], [4.971, 0.527, 5.438], [6.812, 6.92, 12.267], [1.742, 9.541, 5.245], [7.385, 6.123, 9.89], [8.966, 5.626, 8.139], [9.745, 7.38, 10.037], [2.853, 1.592, 11.975], [0.643, 9.047, 7.603], [0.4, 2.81, 6.366], [9.036, 0.837, 9.492], [2.182, 4.626, 5.907], [4.486, 6.28, 7.955], [10.267, 2.482, 14.772], [7.006, 9.18, 5.192], [5.868, 2.868, 5.882], [1.496, 6.551, 7.676], [10.315, 5.756, 5.847], [4.163, 5.758, 9.344], [6.324, 8.469, 9.861], [8.16, 8.385, 6.026], [7.262, 2.511, 11.292], [4.372, 1.191, 12.253], [10.125, 0.452, 5.975], [8.85, 5.644, 6.516], [8.569, 2.135, 10.39], [0.329, 9.528, 6.065], [1.8, 8.041, 9.792], [4.987, 1.571, 7.941], [10.38, 0.947, 12.711], [2.674, 5.346, 9.979], [9.874, 1.693, 6.947], [0.833, 6.271, 11.818], [4.907, 6.379, 10.643], [2.157, 7.042, 5.167], [7.115, 1.548, 12.578], [6.394, 7.045, 10.712], [2.59, 2.714, 10.813], [2.013, 0.311, 11.395], [5.635, 9.435, 7.357], [4.702, 1.822, 6.349], [6.578, 3.609, 8.243], [3.113, 8.473, 7.22], [10.178, 5.107, 12.063], [9.914, 10.349, 10.416], [1.97, 3.516, 8.255], [2.696, 3.775, 9.643], [10.328, 1.296, 8.432], [8.047, 4.34, 6.052], [5.49, 2.72, 8.971], [7.188, 3.207, 6.774], [5.518, 9.542, 5.744], [3.693, 2.122, 22.89], [0.192, 0.652, 24.284], [1.991, 7.721, 19.097], [7.188, 2.122, 22.895], [5.437, 4.609, 24.66], [5.443, 7.05, 24.711], [8.924, 8.782, 21.027], [5.444, 9.859, 24.656], [3.788, 8.895, 19.045], [7.158, 0.9, 15.167], [4.952, 6.954, 17.192], [3.72, 10.166, 20.581], [0.233, 8.878, 18.686], [10.564, 4.779, 20.63], [0.189, 4.65, 22.703], [0.187, 7.373, 22.898], [0.198, 9.901, 22.699], [1.856, 2.139, 17.632], [1.945, 9.856, 24.654], [5.422, 7.452, 19.268], [3.69, 4.65, 22.705], [3.857, 4.844, 20.619], [0.19, 2.124, 22.897], [8.927, 2.134, 19.414], [10.372, 0.705, 18.911], [3.691, 7.371, 22.901], [8.938, 4.609, 24.659], [8.903, 3.423, 21.091], [7.195, 7.369, 22.892], [6.679, 0.084, 17.121], [7.321, 4.871, 20.544], [2.07, 3.682, 21.016], [1.945, 1.798, 24.707], [3.693, 0.652, 24.282], [5.568, 2.141, 19.326], [8.936, 7.054, 24.718], [3.79, 7.602, 14.753], [8.903, 1.339, 17.177], [0.278, 3.208, 19.323], [3.697, 9.896, 22.7], [7.191, 5.903, 24.287], [8.939, 3.239, 23.186], [3.706, 1.181, 19.231], [8.95, 5.891, 20.447], [1.887, 8.789, 20.934], [9.492, 6.648, 17.027], [7.19, 0.654, 24.286], [8.94, 8.489, 23.183], [7.024, 6.103, 18.433], [1.938, 4.606, 24.659], [8.944, 9.862, 24.651], [5.653, 5.998, 20.699], [8.466, 2.459, 15.507], [1.94, 8.487, 23.183], [8.93, 0.791, 20.916], [1.78, 0.909, 20.555], [7.255, 3.398, 19.168], [5.438, 1.802, 24.713], [5.44, 3.241, 23.185], [5.444, 8.487, 23.184], [1.934, 7.048, 24.713], [7.191, 9.899, 22.702], [0.186, 5.902, 24.289], [7.198, 9.932, 20.562], [3.628, 3.592, 19.017], [1.941, 3.24, 23.183], [3.688, 5.901, 24.29], [5.34, 5.127, 13.604], [8.938, 1.802, 24.712], [7.192, 4.647, 22.704], [10.533, 9.985, 20.586], [0.605, 10.189, 16.099], [5.374, 3.489, 21.016], [7.154, 4.059, 11.812], [1.133, 6.117, 19.766], [3.645, 8.408, 12.201], [8.45, 4.083, 16.804], [7.041, 5.224, 13.344], [3.591, 6.432, 19.436], [5.507, 9.684, 13.733], [9.036, 5.587, 13.068], [3.949, 8.159, 16.364], [7.46, 3.708, 14.354], [2.146, 2.364, 19.297], [5.451, 8.666, 21.052], [9.984, 10.105, 17.371], [4.615, 1.653, 14.825], [8.008, 5.827, 16.879], [0.57, 8.795, 11.989], [4.963, 9.672, 16.482], [3.595, 3.908, 15.805], [5.707, 1.77, 17.389], [7.292, 0.845, 19.057], [8.471, 9.353, 16.804], [2.116, 2.112, 13.34], [2.29, 7.914, 17.076], [6.618, 9.022, 18.757], [5.519, 0.695, 20.806], [5.696, 0.89, 13.718]]}, "run_times": ["melt and quench of 2 cells with the learned potential PET-MAD, 64 runs (171 atoms): 2,789 to 5,677 s each on 4 vCPUs (AMD EPYC, Intel Xeon).", "r²SCAN relaxation, 128 runs (171 atoms): 146 to 1,477 s each on 16 vCPUs (AMD EPYC, Intel Xeon).", "HSE06 single point, 4 runs (171 atoms): 483 to 1,180 s each on 16 vCPUs (AMD EPYC, Intel Xeon)."]}